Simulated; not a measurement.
{"material": "amorphous As₈Sb₈Te₈₄", "family": "selector and phase-change alloys", "design": {"base": "Te", "second": "As", "second_percent": 8, "third": "Sb", "third_percent": 8, "fourth": null, "fourth_percent": 0}, "nominal_atomic_percent": {"As": 8.0, "Sb": 8.0, "Te": 84.0}, "method": "One cell of this glass, which learned potentials quenched from the melt and DFT then relaxed. One cell's values scatter about the glass's. The melts were cooled under a load, which was chosen to bring six trial glasses near their measured densities. So fast a quench leaves more disorder than a real glass has, and the composition may really crystallise or unmix. VASP then calculated the cells in r²SCAN+rVV10 at one k-point, without spin. A cell counts as relaxed if no force is over 0.15 eV/Å. A learned potential proposes how the ions follow a strain or a field, and directions in which it slides are pinned. That can leave one cell's modulus a fifth too high. The moduli are Voigt's averages, an upper bound. Neighbours are counted within 0.4 Å of the sum of their covalent radii but not across four-membered rings, and their means are over the atoms. The mean bond length averages each kind of bond's median. The formation energy is from the elements' crystals and molecules, whose runs had their own cutoff and k-meshes, with no correction. The electrons' responses are plain r²SCAN's. The spectrum is of independent electrons on a finer mesh, with the empty bands raised by HSE06's shift. Tauc's line is fitted where α is 100,000 to 400,000 per cm. The index is at 1550 nm, from that spectrum alone. The index leaves out the defects' absorption, below the Tauc gap or under 0.25 eV in r²SCAN. A nearly gapless cell's index can be a fifth from the others'.", "check_against_measurements": {"summary": "Against measurements on chalcogenide films and glasses, this method's mean error, and its root-mean-square error in a change, were: density 3% low and 4% (32 cases, and 1 with no value); Young's modulus 14% low and 20% (32 cases); index 7% high and 11% (18 cases); dielectric constant κ 4% high and 24% (8 cases, and 2 with no value); Tauc gap 22% low and 29% (27 cases). Over amorphous materials of all sorts, they were 1% high and 2% for 50 bond lengths, and 1% high and 13% for 53 coordination numbers. Between like materials the Tauc gap did no better than predicting no change. There were too few cases to judge dielectric constant κ. No formation energy or thermal conductivity was compared.", "properties": {"density": {"bar": "met", "least_change_taken_as_resolved": "10%"}, "Young's modulus": {"bar": "missed, with an error in a change of 20%, against a bar of 13% and 44% for predicting no change", "least_change_taken_as_resolved": "22%"}, "refractive index": {"bar": "missed, with an error in a change of 11%, against a bar of 3.5% and 22% for predicting no change", "least_change_taken_as_resolved": "13%"}, "mean bond length": {"bar": "missed, with an error in a change of 2.7% among films, against a bar of 2% and 22% for predicting no change", "least_change_taken_as_resolved": "4%"}, "mean coordination number": {"bar": "missed, with an error in a change of 13% (15% among films), against a bar of 10% and 69% for predicting no change", "least_change_taken_as_resolved": "17%"}}, "failed": {"Tauc gap, between like materials": "an error in a change of 29%, against a bar of 9% and 24% for predicting no change"}}, "atoms_in_the_cell": {"As": 8, "Sb": 8, "Te": 84}, "density_g_per_cm3": 5.764, "youngs_modulus_gpa": 18.788, "mean_coordination": 2.36, "mean_bond_length_angstrom": 2.835, "formation_energy_ev_per_atom": 0.095, "bulk_modulus_gpa": 17.25, "shear_modulus_gpa": 7.125, "failures": [], "structure_from_the_learned_potential": {"cubic_cell_side_angstrom": 15.059, "positions_angstrom": {"As": [[14.406, 0.638, 12.19], [6.696, 3.333, 8.785], [8.999, 2.726, 5.649], [14.468, 3.8, 13.772], [11.113, 2.277, 12.75], [12.931, 0.7, 0.574], [13.994, 0.963, 2.813], [14.953, 1.459, 14.454]], "Sb": [[3.445, 13.462, 2.803], [3.547, 3.339, 14.113], [5.894, 14.928, 14.477], [8.432, 11.782, 13.206], [8.085, 9.452, 9.777], [8.08, 4.037, 0.32], [13.878, 10.223, 6.858], [10.941, 8.305, 12.866]], "Te": [[6.36, 0.617, 8.267], [11.596, 11.295, 13.366], [8.994, 4.496, 3.02], [3.023, 6.468, 1.495], [4.082, 3.883, 8.981], [11.487, 8.225, 6.376], [10.02, 5.494, 12.557], [1.572, 9.794, 3.55], [11.35, 8.287, 3.476], [12.575, 4.269, 2.991], [2.963, 0.009, 14.61], [1.92, 9.88, 0.379], [4.925, 5.774, 13.171], [6.521, 6.403, 0.281], [9.025, 14.83, 13.94], [5.063, 8.059, 6.894], [8.005, 6.822, 6.445], [8.582, 7.262, 3.434], [5.142, 10.312, 0.753], [4.351, 13.744, 5.465], [0.684, 7.453, 9.62], [8.295, 14.087, 5.38], [13.717, 7.385, 14.085], [6.172, 13.986, 10.573], [0.848, 3.738, 5.828], [11.075, 7.281, 0.479], [9.903, 13.864, 1.365], [0.584, 7.881, 6.688], [10.96, 11.283, 1.115], [13.839, 10.184, 3.879], [0.045, 13.121, 12.604], [2.707, 1.051, 2.576], [11.005, 13.591, 4.462], [5.565, 12.245, 13.236], [5.838, 2.536, 1.139], [3.005, 5.576, 5.622], [7.275, 0.683, 3.328], [10.179, 4.995, 6.435], [4.499, 6.716, 9.329], [0.431, 0.877, 8.953], [9.837, 1.1, 7.637], [0.875, 12.35, 6.575], [1.359, 7.299, 12.571], [0.237, 4.066, 2.363], [14.667, 10.045, 9.963], [0.68, 6.898, 2.845], [11.531, 12.496, 7.238], [2.654, 13.861, 11.993], [11.921, 14.844, 12.327], [14.215, 10.158, 0.018], [9.07, 1.789, 11.153], [5.899, 10.669, 4.865], [6.486, 3.223, 6.164], [13.489, 6.172, 6.179], [12.15, 2.604, 8.05], [8.003, 8.904, 12.575], [14.754, 13.118, 0.665], [3.37, 0.681, 8.524], [0.464, 12.879, 9.274], [7.543, 6.292, 9.387], [11.601, 11.277, 10.179], [6.241, 13.475, 2.01], [2.976, 1.123, 5.688], [4.61, 11.892, 8.689], [5.004, 1.836, 12.189], [14.151, 13.468, 3.429], [2.237, 9.907, 12.604], [11.664, 3.124, 0.543], [0.67, 3.978, 8.611], [13.827, 0.849, 6.643], [13.141, 3.446, 11.489], [11.156, 8.436, 9.713], [1.498, 3.763, 12.073], [5.275, 9.957, 10.493], [10.34, 5.401, 9.763], [7.167, 3.736, 12.122], [8.491, 10.516, 3.769], [8.806, 12.408, 10.321], [4.703, 8.757, 3.144], [11.762, 1.393, 4.138], [3.088, 10.194, 6.907], [9.465, 10.696, 6.765], [4.254, 4.675, 3.404], [8.019, 10.141, 0.882]]}}, "structure_relaxed_by_dft": {"cubic_cell_side_angstrom": 15.242, "positions_angstrom": {"As": [[14.454, 0.107, 12.349], [6.92, 2.97, 8.643], [9.278, 2.85, 5.586], [14.257, 3.632, 13.93], [11.243, 2.053, 12.807], [13.375, 0.366, 0.644], [14.393, 1.152, 2.787], [15.14, 1.33, 14.381]], "Sb": [[3.482, 13.633, 2.603], [3.55, 3.601, 14.009], [5.947, 0.104, 14.674], [8.531, 12.084, 13.461], [7.983, 9.409, 9.993], [8.151, 3.996, 0.192], [14.029, 10.405, 6.831], [11.076, 8.494, 12.833]], "Te": [[6.362, 0.286, 8.404], [11.878, 11.702, 13.695], [9.144, 4.621, 2.906], [3.209, 6.422, 1.583], [4.323, 3.715, 8.845], [11.641, 8.554, 6.047], [10.385, 5.776, 12.522], [1.525, 9.852, 3.666], [11.389, 8.359, 3.207], [12.725, 4.497, 2.568], [2.962, 0.393, 14.606], [1.88, 10.096, 0.588], [5.222, 6.064, 13.276], [6.707, 6.428, 0.369], [9.055, 15.177, 14.298], [4.996, 7.821, 6.91], [8.192, 6.887, 6.483], [8.744, 7.367, 3.34], [5.198, 10.131, 0.87], [3.984, 13.804, 5.373], [1.073, 7.862, 9.916], [8.354, 14.367, 5.508], [13.837, 7.367, 14.339], [5.919, 13.921, 10.956], [0.52, 3.916, 5.984], [11.166, 7.065, 0.268], [10.182, 14.294, 1.532], [0.566, 8.079, 6.764], [11.13, 11.713, 1.18], [14.152, 10.685, 3.93], [0.106, 12.982, 13.181], [2.732, 1.06, 2.574], [11.085, 14.106, 4.619], [5.677, 12.433, 13.483], [5.849, 2.581, 1.135], [3.066, 5.781, 5.755], [7.167, 0.68, 3.485], [10.396, 5.183, 6.33], [4.57, 6.423, 9.432], [0.388, 1.028, 9.214], [9.831, 1.275, 7.698], [1.027, 12.382, 7.083], [1.65, 7.652, 12.768], [0.2, 4.047, 2.172], [14.455, 9.949, 10.218], [0.805, 6.88, 2.801], [11.606, 12.81, 7.164], [2.548, 14.111, 12.253], [11.87, 14.723, 12.685], [14.355, 9.944, 0.014], [8.994, 1.726, 11.437], [5.951, 10.834, 4.868], [6.743, 3.318, 6.081], [13.883, 6.018, 6.162], [12.129, 2.701, 8.275], [8.184, 9.086, 12.796], [14.908, 13.355, 1.121], [3.58, 0.458, 8.448], [0.57, 12.406, 9.845], [7.828, 6.265, 9.415], [11.485, 11.617, 10.375], [6.328, 13.738, 1.931], [3.153, 1.227, 5.602], [4.578, 11.686, 8.956], [5.251, 2.073, 12.263], [14.283, 13.901, 3.845], [2.366, 10.308, 13.002], [11.773, 3.055, 0.114], [0.777, 3.812, 8.83], [13.784, 0.703, 7.176], [13.217, 3.234, 11.53], [11.195, 8.834, 9.826], [1.371, 4.217, 12.272], [5.184, 9.683, 10.709], [10.599, 5.606, 9.722], [7.297, 4.064, 12.267], [8.496, 10.766, 3.722], [8.654, 12.666, 10.565], [4.833, 8.739, 3.269], [12.231, 2.069, 3.993], [3.123, 10.173, 6.939], [9.901, 10.648, 6.774], [4.241, 4.625, 3.607], [8.076, 10.369, 0.909]]}}, "run_times": ["melt and quench on a learned NEP in LAMMPS, and an anneal on PET-MAD-S 1.6, 6 runs (100 atoms): 875 to 1,224 s each on 4 vCPUs (AMD EPYC).", "r²SCAN+rVV10 relaxation in VASP, 6 runs (100 atoms): 1,077 to 3,352 s each on 16 vCPUs (AMD EPYC, Intel Xeon).", "a step, with no result, 4 runs: 122 to 296 s each on 16 vCPUs (AMD EPYC, Intel Xeon).", "r²SCAN+rVV10 elastic constants in VASP, 6 runs (100 atoms): 1,650 to 3,064 s each on 16 vCPUs (AMD EPYC, Intel Xeon).", "HSE06 levels in VASP, 4 runs (100 atoms): 187 to 453 s each on 16 vCPUs (AMD EPYC, Intel Xeon).", "r²SCAN optical spectrum in VASP, 4 runs (100 atoms): 390 to 988 s each on 16 vCPUs (AMD EPYC)."]}